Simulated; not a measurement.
{"formula": "MoSbOF9", "space_group": "P2_1/c", "property": "lattice thermal conductivity", "of": {"temperature_K": 300}, "method": {"name": "the phonons' Boltzmann equation by relaxation times, with three-phonon and isotope scattering, and wave-like tunnelling between branches, on forces from r²SCAN+rVV10", "program": "The DFT code and phono3py 4.13, with our own scripts for the force constants", "known_error": "In our tests near 300 K, some in PBEsol, crystals that were too anharmonic for this method or had imaginary modes came out at 0.3 to 4 times the measured value."}, "notes": ["Wavevectors q are in the reciprocal axes of the conventional cell.", "The values leave out spin–orbit coupling.", "The remaining notes are on the crystal's structure and ground state.", "In a wide-gap oxide of Ti, V, Nb, Ta, Mo or W, the gap in r²SCAN+rVV10 is typically 0 to 15% below the measured edge of absorption, by our tests."], "caution": "Some of these results are doubtful; see the notes after them.", "structure": {"cell": {"a": 7.143, "b": 10.259, "c": 11.451, "beta": 126.07}, "sites": [["Mo", "4e", 0.0021, 0.1828, 0.1536], ["Sb", "4e", 0.4014, 0.0181, 0.6844], ["O", "4e", 0.2589, 0.7467, 0.4417], ["F", "4e", 0.0498, 0.5199, 0.3125], ["F", "4e", 0.0346, 0.1377, 0.0123], ["F", "4e", 0.1308, 0.2531, 0.3311], ["F", "4e", 0.1662, 0.1502, 0.6461], ["F", "4e", 0.1869, 0.6109, 0.145], ["F", "4e", 0.2806, 0.0227, 0.489], ["F", "4e", 0.3763, 0.1128, 0.2815], ["F", "4e", 0.3963, 0.6541, 0.7766], ["F", "4e", 0.4835, 0.5154, 0.6207]], "relaxed_in": "r²SCAN+rVV10", "starting_structure": "a measured one from the Crystallography Open Database"}, "values": {"conductivity_W_per_m_K": null}, "ground_state": {"method": "r²SCAN+rVV10", "program": "dft", "energy_above_hull_meV_per_atom": 0, "magnetic_order": "none"}, "notes_on_the_results": {"notes": ["The conductivity isn't settled, since the fitted force constants give imaginary phonons, among them a long sound wave of 4i cm⁻¹ at q = (0, 1/12, 0) (in the Brillouin zone of P2_1/c), with 53% of its kinetic energy on F, 23% on Sb and 19% on Mo, which may be the fit's error or a real instability.", "With the imaginary modes simply left out, phono3py gives 0.49 W/(m K) at 300 K, as a mean over directions, with principal values from 0.38 to 0.55. That is by relaxation times and tunnelling, and without four-phonon scattering. It may be far off, and counts as no value. In our test in DFT, five real crystals with modes of up to 110i cm⁻¹ came out at 0.3 to 1.9 times their measured conductivities.", "In its harmonic spectrum, by frozen waves, a mode at Γ or on the zone's boundary is too soft, beside the calculation's noise, to be sure of its frequency or that it's real.", "The remaining notes are on the crystal's structure and ground state.", "Its volume ends 9% smaller than in the measured structure from which it began. The calculation leaves out thermal and zero-point expansion."]}, "run_times": {"this_property": ["Drawing of randomly displaced supercells: 7 s on 4 vCPUs (AMD EPYC).", "r²SCAN+rVV10 single point, 74 runs: from 12 s (192 atoms, 1 k-point) to 3.0 min (240 atoms, 4 k-points) on 16 vCPUs, summing to 43 min.", "r²SCAN DFPT permittivity and Born charges with their ground state (48 atoms, 16 k-points, further k-points of its own for the field's response): 46 s on 16 vCPUs (AMD EPYC).", "phono3py, harmonic phonons, after a fit of force constants to given forces (48 atoms, 105 q-points): 22 min on 16 vCPUs (AMD EPYC).", "phono3py, phonon Boltzmann transport by relaxation times with three-phonon scattering, after a fit of force constants to given forces (48 atoms, 105 q-points): 31 min on 16 vCPUs (AMD EPYC).", "Together these used 26 vCPU-hours."]}}